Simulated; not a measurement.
{"formula": "Cs2Mo3As3", "space_group": "P-6m2", "property": "optical response and colour of a metal", "method": {"name": "r²SCAN+rVV10", "program": "dft", "known_error": "In our tests on 21 metals, its reflectance near 633 nm missed the measured one by 4 percentage points in the median, but by 19 to 28 in copper, TiN and AuAl₂, and in an earlier test by 38 in VN."}, "notes": ["The spectrum is that of independent particles, without local fields or spin–orbit coupling. The free electrons' damping isn't calculated, but taken as 0.1 eV. The transitions between bands are smeared by 0.1 eV, and their lifetimes, which would smooth peaks and dips, are left out.", "A reflectance is a flat surface's at normal incidence, and the colour is that of its mirror reflection in daylight. They and ε are means over polarisations. The film is free-standing and has that mean ε, and the sunlight is AM1.5G. The sphere is far smaller than the wavelength, and a value for a range is a mean over photon energy. The dip is the lowest clear local minimum from 390 to 750 nm, and its place is only rough.", "The lowest plasmon is taken as the first energy at which ε₁ rises through zero with an ε₂ under 2, or under 5 if that zero is sharp. The strongest peak of energy loss can lie far higher. Over 8 eV ε₁ often grazes zero, so the plasmon can be many eV wide, and another zero could have counted. Its energy hasn't been tested against measurement."], "caution": "Some of these results are doubtful; see the notes after them.", "values": {"unscreened_plasma_energy_of_free_electrons_eV": 1.49, "least_unscreened_plasma_energy_over_polarisations_eV": 0.56, "polarisation_of_plasmon_and_onset": "along c", "lowest_plasmon_eV": 9.09, "interband_onset_eV": null, "reflectance_percent": {"450 nm": 42, "550 nm": 41, "633 nm": 41, "650 nm": 39}, "permittivity_at_633_nm": {"ε1": 18, "ε2": 10}, "dip_in_reflectance": {"wavelength_nm": 530, "reflectance_percent": 39}, "interband_ε2": {"0.5 eV": 6.4, "0.75 eV": 2.4, "1 eV": 2.6, "1.25 eV": 6.6, "1.5 eV": 6.7, "2 eV": 12, "3 eV": 8.8, "5 eV": 8.6}, "colour_CIELAB": {"L*": 71, "a*": 2, "b*": 0, "C*": 2}, "sunlight_absorbed_by_an_opaque_piece_percent": 63, "daylight_through_a_10_nm_film_percent": 27, "width_of_hyperbolic_range_eV": 0.0, "absorption_of_a_small_sphere_in_water_um2_per_um3": {"400 to 700 nm": 10, "700 to 1350 nm": 2.6}, "mean_interband_ε2_from_800_to_2500_nm": 4.3}, "structure": {"cell": {"a": 10.752, "c": 4.441}, "sites": [["Cs", "1a", 0, 0, 0], ["Cs", "3k", 0.2052, 0.7948, 0.5], ["Mo", "3j", 0.7552, 0.2448, 0], ["Mo", "3k", 0.5833, 0.4167, 0.5], ["As", "3j", 0.5048, 0.4952, 0], ["As", "3k", 0.8307, 0.1693, 0.5]], "relaxed_in": "r²SCAN+rVV10", "starting_structure": "a calculated one from the Open Quantum Materials Database"}, "ground_state": {"method": "r²SCAN+rVV10", "program": "dft", "energy_above_hull_meV_per_atom": 0, "magnetic_order": "none"}, "notes_on_the_results": {"notes": ["The free electrons' plasma energy is 1.49 eV (0.6 across c and 2.5 along c). The plasmon is given for light polarised along c, where the crystal conducts best. That polarisation's ε₁ first rises through zero at 0.61 eV, but with an ε₂ of 4.3 that is too damped to count as a plasmon. With such a loss a zero counts only if its width is under a fifth of its energy, and this one's width is 0.14 eV, which depends on the assumed damping. The lowest zero that is sharp, or has little loss, is the plasmon at 9.09 eV.", "Up to 8 eV, the mean ε₂ of the transitions between bands has local peaks of 17 at 2.2 eV and 11 at 4.4 eV. For light polarised along c, the ε₂ of the transitions between bands is already over 1 at 0.3 eV, the lowest energy that is looked at, so no onset is given. A clear window, in which it stays under 1 just above the plasmon, is looked for only where the plasmon lies under 5 eV.", "At 633 nm, depending on the polarisation, it reflects 38% across c and 48% along c, a contrast of 10 points.", "Between 0.5 and 5 eV, a small sphere of it in water absorbs with its most prominent peak at 0.57 eV, where its cross-section for each volume is 5.6 μm² per μm³ and ε is −2.6 + 5.2i for the polarisation that absorbs most. By 5 eV that cross-section has risen further, to 55. The sphere's plasmon needs ε₁ near −3.5 and a small ε₂.", "From 2.47 eV to 3.91 eV, ε₁ is negative for one polarisation and positive for another, and that is the widest of several such stretches. But to count as hyperbolic it has to be larger in size than ε₂ in both, and no such range is 0.05 eV wide. Within that stretch it comes nearest at 2.76 eV, where ε is 8.3 + 7.7i across c and −7.5 + 16i along c.", "Its free electrons move almost only along one direction. Such a metal often opens a gap by a Peierls distortion, which needs a larger cell or less symmetry than the relaxation allows."]}, "run_times": {"this_property": ["r²SCAN+rVV10 single point with independent-particle optics (16 atoms, 160 k-points, 151 empty bands): 66 min on 4 vCPUs (AMD EPYC)."]}}